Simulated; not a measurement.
{"formula": "NiPt2Cu", "space_group": "R-3m", "property": "relaxed structure and formation energy", "method": {"name": "r²SCAN", "program": "dft", "known_error": "On magnetic metals in our tests, it missed measured formation enthalpies by 0.08 eV per atom and volumes by 2% on average. Its competing phases and elements may have used one too. Put on one zero, their energies agreed within 0.13 meV per atom in nine of ten, but about one magnetic run in fifty ended in another state."}, "notes": ["A learned potential took the relaxation's first steps, and DFT finished it. No distortion of lower symmetry was looked for, except any that an order of spins or orbitals brings, so the crystal may be unstable against one.", "The values with spin–orbit coupling rest on a further run, with no atom moved and the spins started along c. All the others leave it out.", "The hull is built from a list of measured and predicted phases of these elements, in the same method. Most of those were relaxed by a learned potential and then loosely by DFT, which in a few left the potential's cell as it was.", "In our tests the cohesive energies of 22 transition metals missed by 0.4 eV per atom on average, and a compound carries its elements' errors in proportion.", "The states at the Fermi level are averaged over about 0.1 eV.", "The formation energy is relative to ferromagnetic fcc Ni, fcc Pt and fcc Cu.", "Our list of phases has no other structure of this formula, so none was compared.", "r²SCAN can give a metal moments that are too large, or that the real one lacks, and can choose the wrong order."], "values": {"formation_energy_eV_per_atom": -0.133, "energy_above_hull_meV_per_atom": 25, "cohesive_energy_eV_per_atom": 5.11, "band_gap_eV": 0.0, "states_at_fermi_level_per_eV_per_atom": 0.69, "unenhanced_sommerfeld_coefficient_mJ_per_K2_per_mol_of_atoms": 1.61, "density_g_per_cm3": 15.74, "volume_Å3_per_atom": 13.51, "magnetic_order": "ferromagnetic", "kind_of_order_is_decided_in_this_method": true, "net_moment_μB_per_formula_unit": 1.3, "formation_energy_with_spin_orbit_eV_per_atom": -0.124, "band_gap_with_spin_orbit_eV": 0.0, "states_at_fermi_level_with_spin_orbit_per_eV_per_atom": 0.69, "dimensions_of_bonding": 3, "is_polar": false, "nearest_neighbours_Å": {"Ni–Pt": 2.61, "Pt–Cu": 2.65}, "neighbours": {"Ni": "6 Pt at 2.61 Å and 6 Ni at 2.72 Å [cuboctahedron]", "Pt": "3 Ni at 2.61 Å, 3 Cu at 2.65 Å and 6 Pt at 2.72 Å [cuboctahedron]", "Cu": "6 Pt at 2.65 Å and 6 Cu at 2.72 Å [cuboctahedron]"}, "lowest_mixture_of_other_formulas": [{"formula": "PtCu", "space_group": "R-3m", "share_of_atoms": 0.5, "formation_energy_eV_per_atom": -0.184, "structure_is_from": "the Materials Project"}, {"formula": "NiPt", "space_group": "P4/mmm", "share_of_atoms": 0.5, "formation_energy_eV_per_atom": -0.132, "structure_is_from": "the Materials Project"}], "energy_above_that_mixture_meV_per_atom": 25}, "structure": {"cell": {"a": 2.718, "c": 25.35}, "sites": [["Ni", "3a", 0, 0, 0], ["Pt", "6c", 0, 0, 0.2511], ["Cu", "3b", 0, 0, 0.5]], "relaxed_in": "r²SCAN", "before_relaxation": {"source": "a calculated one from the Alexandria database", "space_group": "R-3m", "cell": {"a": 2.728, "c": 25.698}, "sites": [["Ni", "3a", 0, 0, 0], ["Pt", "6c", 0, 0, 0.251], ["Cu", "3b", 0, 0, 0.5]]}}, "notes_on_the_results": {"notes": ["The relaxed crystal is itself among the listed phases, one from Alexandria."]}, "run_times": {"relaxation_and_ground_state": ["The learned potential PET-OMat, first guess at the structure, which DFT may not use (4 atoms): 8 s on 4 vCPUs (AMD EPYC).", "r²SCAN single point, 7 runs: from 7 s (4 atoms, 169 k-points, spin-polarised) to 32 s (8 atoms, 841 k-points, spin-polarised) on 4 vCPUs (AMD EPYC), summing to 1.9 min.", "r²SCAN single point, 6 runs (spin-polarised): from 14 s (8 atoms, 484 k-points, light settings) to 63 s (16 atoms, 1,444 k-points) on 16 vCPUs (AMD EPYC), summing to 3.2 min.", "r²SCAN relaxation (4 atoms, 784 k-points, spin-polarised, 5 steps): 12 s on 4 vCPUs (AMD EPYC).", "r²SCAN relaxation, 4 runs (spin-polarised): from 26 s (4 atoms, 4,563 k-points, 6 steps) to 78 s (16 atoms, 1,444 k-points, 5 steps) on 16 vCPUs (AMD EPYC), summing to 2.7 min.", "r²SCAN single point with band energies (4 atoms, 5,776 k-points, bands at 438 k-points, spin-polarised): 20 s on 16 vCPUs (AMD EPYC).", "r²SCAN single point with density of states (4 atoms, 2,646 k-points, spin-polarised): 12 s on 16 vCPUs (AMD EPYC).", "r²SCAN+SOC single point with density of states (4 atoms, 2,646 k-points): 1.8 min on 16 vCPUs (AMD EPYC).", "Together these used 2.3 vCPU-hours."]}}